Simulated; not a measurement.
{"formula": "CaIr2B2", "space_group": "Fddd", "property": "Seebeck coefficient against doping and temperature", "of": {"carriers": "electrons"}, "method": {"name": "Boltzmann equation at a constant relaxation time, on HSE06's bands with spin–orbit coupling, as our own script fitted them to its levels and r²SCAN's", "program": "The DFT code and BoltzTraP2 26.3.1", "known_error": "In our tests on five undoped semimetals at 300 K, it had the wrong sign in two, and missed the measured coefficients by 8 to 79 μV/K, while it gave another, Fe₂VAl, a false gap of about 1 eV. In later tests with the DFT code on ScAs and WSi₂, whose bands overlap by over 1 eV, it had the right signs, and missed their small coefficients by up to 7 μV/K. Our only test on a doped crystal whose bands overlap by over 0.1 eV in r²SCAN was Cu₃SbSe₄, which is really a semiconductor, and there it missed measured coefficients by up to 370 μV/K."}, "notes": ["Each mass is that of one parabolic band with as many electrons and the same conductivity or Seebeck coefficient. Those are of the electrons alone, and count the undoped crystal's own among them.", "The values without an axis are for grains of all orientations side by side.", "While one sign of carrier conducts, the coefficient depends on how the relaxation time changes with energy, and not on its length. The second set of values has scattering in proportion to the density of states, which in doped crystals missed measurements by more, nearly always falling short, and sometimes had the wrong sign. Among undoped semimetals it had the measured sign in CoSi, NbP, NbAs, TaAs and ScAs, but on r²SCAN's bands not in Fe₂VAl.", "Doping only moves the Fermi level in the static crystal's bands, which is crude at 10²¹ per cm³. Phonon drag and polarons are left out, and whether the crystal can be so doped or so heated isn't calculated."], "caution": "Some of these results are doubtful; see the notes after them.", "values": {"net_doping_per_cm3": [1e+18, 1e+19, 1e+20, 1e+21], "seebeck_coefficient_microvolt_per_K": {"300 K": [6, 6, 5, 1], "600 K": [13, 13, 12, 2], "900 K": [21, 21, 19, 3]}, "seebeck_coefficient_with_scattering_by_density_of_states_microvolt_per_K": {"300 K": [3, 3, 2, -4], "600 K": [5, 5, 4, -3], "900 K": [7, 7, 6, 0]}, "seebeck_coefficient_by_axis_microvolt_per_K": {"a": {"300 K": [-14, -14, -14, -12], "600 K": [-23, -23, -23, -23], "900 K": [-31, -31, -32, -35]}, "b": {"300 K": [6, 6, 6, 3], "600 K": [14, 14, 13, 7], "900 K": [23, 22, 22, 12]}, "c": {"300 K": [27, 27, 27, 21], "600 K": [53, 53, 53, 38], "900 K": [74, 74, 73, 51]}}, "conductivity_over_relaxation_time_1e18_per_ohm_m_s": {"300 K": [110, 110, 110, 100], "600 K": [110, 110, 110, 100], "900 K": [110, 110, 110, 110]}, "conductivity_over_relaxation_time_by_axis_1e18_per_ohm_m_s": {"a": {"300 K": [80, 81, 82, 100], "600 K": [82, 82, 84, 100], "900 K": [85, 85, 87, 100]}, "b": {"300 K": [170, 170, 170, 160], "600 K": [170, 170, 170, 160], "900 K": [180, 180, 180, 160]}, "c": {"300 K": [69, 68, 65, 42], "600 K": [72, 71, 68, 45], "900 K": [76, 76, 73, 51]}}, "undoped_seebeck_coefficient_microvolt_per_K": {"300 K": 6, "600 K": 13, "900 K": 21}, "undoped_seebeck_coefficient_with_scattering_by_density_of_states_microvolt_per_K": {"300 K": 3, "600 K": 5, "900 K": 7}, "undoped_seebeck_coefficient_by_axis_microvolt_per_K": {"a": {"300 K": -14, "600 K": -23, "900 K": -31}, "b": {"300 K": 6, "600 K": 14, "900 K": 23}, "c": {"300 K": 27, "600 K": 53, "900 K": 74}}, "undoped_conductivity_over_relaxation_time_1e18_per_ohm_m_s": {"300 K": 110, "600 K": 110, "900 K": 110}, "undoped_conductivity_over_relaxation_time_by_axis_1e18_per_ohm_m_s": {"a": {"300 K": 80, "600 K": 82, "900 K": 85}, "b": {"300 K": 170, "600 K": 170, "900 K": 180}, "c": {"300 K": 69, "600 K": 72, "900 K": 76}}, "undoped_carriers_of_each_sign_per_cm3": {"300 K": 7.6e+20, "600 K": 7.9e+20, "900 K": 8.5e+20}, "fermi_level_above_the_conduction_band_bottom_eV": {"300 K": [0.43, 0.44, 0.45, 0.57], "600 K": [0.44, 0.44, 0.45, 0.57], "900 K": [0.44, 0.44, 0.45, 0.58]}, "conductivity_mass_in_electron_masses": {"300 K": [0.41, 0.41, 0.41, 0.48], "600 K": [0.42, 0.42, 0.43, 0.49], "900 K": [0.44, 0.44, 0.45, 0.51]}, "seebeck_mass_in_electron_masses": {"300 K": [0.72, 0.72, 0.72, 0.63], "600 K": [0.68, 0.68, 0.68, 0.64], "900 K": [0.66, 0.66, 0.66, 0.66]}, "overlap_of_these_bands_eV": 0.76}, "structure": {"origin_choice": 2, "cell": {"a": 5.949, "b": 9.244, "c": 10.654}, "sites": [["Ca", "8a", 0.125, 0.125, 0.125], ["Ir", "16g", 0.125, 0.125, 0.4947], ["B", "16f", 0.125, 0.4473, 0.125]], "relaxed_in": "r²SCAN", "starting_structure": "a measured one from the Crystallography Open Database"}, "ground_state": {"method": "r²SCAN", "program": "dft", "energy_above_hull_meV_per_atom": 0, "magnetic_order": "none"}, "notes_on_the_results": {"notes": ["The bands are r²SCAN's, corrected by a fit to HSE06's own levels at 60 k-points. Near the edges the fit misses a point that is left out of it by about 20 meV, on average.", "The bands have an overlap of 0.76 eV, against an overlap of 0.60 eV in r²SCAN with spin–orbit coupling. A narrow gap or an overlap can change much with the method, and these results with it. HSE06 was made self-consistent on a thin k-mesh, which can widen a narrow gap by about 0.05 eV.", "Within 0.3 eV of their bottom, the conduction bands have minima at a point near k = (0, 0.07, 0.81) (2 valleys). Here k is in the reciprocal axes of the conventional cell. Valleys with a barrier of under 15 meV between them count as one.", "BoltzTraP2 interpolated the bands from 830 k-points that symmetry leaves distinct, and misses further points in and around the overlap by about 5 meV.", "If the real crystal has a gap, even HSE06 may leave it too narrow or closed, since the structure was relaxed without one, which can move the bonds that set it.", "The undoped crystal's own electrons and holes change the coefficient by 10 μV/K or more up to 10²¹ per cm³ at 300 K, up to 10²¹ at 600 K and up to 10²¹ at 900 K, and the second set's often at heavier doping and lower temperature too. Those values, of which some even have their sign reversed, hang on the overlap, and on giving electrons and holes the same relaxation time.", "The undoped values hang on the overlap, and the coefficient above all on the assumption that electrons and holes have the same relaxation time.", "No doping that was calculated gives the coefficient the carriers' own sign, so they have no power factor."]}, "run_times": {"this_property": ["r²SCAN+SOC single point with band energies, 12 runs (10 atoms, 360 k-points): from 16 s (bands at 8 k-points) to 63 s (bands at 133 k-points) on 16 vCPUs (AMD EPYC), summing to 5.8 min.", "Gaussian-process model of a hybrid's correction to the bands, 4 runs: 1 to 2 s each on 4 vCPUs (AMD EPYC), summing to 7 s.", "HSE06+SOC single point with band energies, 3 runs (10 atoms, 3×3×3 k-mesh, light settings): from 4.1 min (bands at 16 k-points) to 5.7 min (bands at 20 k-points) on 16 vCPUs (AMD EPYC), summing to 15 min.", "BoltzTraP2, band interpolation and Boltzmann transport (10 atoms, 7 bands, 830 irreducible k-points): 28 s on 4 vCPUs (AMD EPYC).", "BoltzTraP2, band interpolation and search for valleys (10 atoms, 7 bands, 830 irreducible k-points): 25 s on 4 vCPUs (AMD EPYC).", "Together these used 5.5 vCPU-hours."]}}